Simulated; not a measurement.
{"formula": "CaMnF5", "space_group": "C2/c", "property": "surface energy and band edges", "of": {"face": "(1 0 -2)", "termination": "F, with CaMnF3 at 0.29 Å beneath it as cut"}, "method": {"name": "r²SCAN+U (U = 1.7 eV on Mn) on a slab, with HSE06 for the band edges that are marked so", "program": "dft", "known_error": "Magnets with a gap are untested, and on ten faces of other crystals ionisation energies were on average 0.8 eV too low in r²SCAN and 0.4 eV off in HSE06, and up to 1.7 and 1.1 too low. No slab in those tests had a U."}, "notes": ["The slab was started in the crystal's magnetic order, and no other was tried at the face.", "The band edges are the crystal's own, and leave out the face's states in the gap.", "The moments are sizes, for each element's outermost atoms, however deep those lie. Each is within a sphere whose radius is about 0.4 of its atom's shortest bond, so a change in that bond at the face changes the value by that alone.", "The cut breaks 7.8 Ca–F (2.30 to 2.48 Å) and 3.9 Mn–F (2.06 Å) bonds per nm², for the two new faces together.", "In the slab's middle, the orbitals that have a U started from the crystal's own filling. Near its faces they went on from a thinner slab's, which had started from that too. The free atoms were slightly shaken. The outer ions' other fillings weren't searched, and one may lie lower.", "The slab is bare and stoichiometric. A learned potential (PET-OMat) chose its cut and starting positions, from which r²SCAN+U relaxed it, with its middle held. A reconstruction may have been missed.", "The remaining notes are on the crystal's structure and ground state.", "In our tests on five chlorides and bromides, the gap in r²SCAN with a U was up to 1.5 eV too narrow. We have tested no fluoride, whose gap may be several eV too narrow.", "r²SCAN+U can choose the wrong magnetic order, or give one to a crystal that really has none."], "caution": "Some of these results are doubtful; see the notes after them.", "structure": {"cell": {"a": 9.008, "b": 6.377, "c": 7.875, "beta": 116.19}, "sites": [["Ca", "4e", 0, 0.4552, 0.25], ["Mn", "4a", 0, 0, 0], ["F", "4e", 0, 0.0947, 0.25], ["F", "8f", 0.0106, 0.2971, 0.9681], ["F", "8f", 0.2253, 0.0166, 0.6168]], "relaxed_in": "r²SCAN+U (U = 1.7 eV on Mn)", "starting_structure": "a calculated one from the Materials Project", "slab": {"atoms": 126, "thickness_A": 17.7, "surface_cell": {"a": 6.38, "b": 16.17, "gamma": 90.0}}}, "values": {"surface_energy_J_per_m2": 0.43, "ionisation_energy_eV": 6.76, "electron_affinity_eV": 4.71, "ionisation_energy_hse06_eV": 7.83, "electron_affinity_hse06_eV": 3.97, "gap_at_face_eV": 1.79, "filled_surface_states_above_valence_top_eV": 0.26, "tensile_surface_stress_averaged_over_directions_N_per_m": 0.3, "outer_atoms_move_out_from_slab_middle_A": {"F": -0.05}, "moment_within_spheres_of_topmost_atoms_μB": {"Mn": 3.21}, "their_moment_within_spheres_in_the_crystal_μB": {"Mn": 3.25}}, "ground_state": {"method": "r²SCAN+U", "program": "dft", "energy_above_hull_meV_per_atom": 0, "magnetic_order": "antiferromagnetic"}, "notes_on_the_results": {"notes": ["In HSE06 the crystal and the slab may have their open shells in different states, so its band edges are less sure."]}, "run_times": {"this_property": ["The learned potential PET-OMat, first guess at the structure, which DFT may not use (14 atoms): 13 s on 4 vCPUs (AMD EPYC).", "The learned potential PET-OMat, screening and relaxations of candidate slabs, 4 runs: from 2.0 min (at most 96 atoms, 1 face) to 12 min (at most 96 atoms, 15 faces) on 16 vCPUs (AMD EPYC), summing to 21 min.", "r²SCAN+U relaxation in a fixed cell, 8 runs (spin-polarised): from 25 s (14 atoms, 64 k-points, 5 steps) to 3.0 min (126 atoms, 3 k-points, cell with vacuum, 6 steps) on 16 vCPUs, summing to 12 min.", "r²SCAN+U single point, 10 runs (spin-polarised): from 10 s (14 atoms, 64 k-points) to 4.0 min (126 atoms, 8 k-points, cell with vacuum) on 16 vCPUs (AMD EPYC), summing to 11 min.", "r²SCAN+U single point with band energies, 2 runs (8 k-points, spin-polarised, cell with vacuum): 4.7 min (84 atoms, bands at 22 k-points) and 11 min (126 atoms, bands at 17 k-points) on 16 vCPUs (AMD EPYC).", "r²SCAN+U single point with band energies (14 atoms, 45 k-points, bands at 1 k-point, spin-polarised): 17 s on 4 vCPUs (AMD EPYC).", "HSE06 single point with band energies (14 atoms, 45 k-points, bands at 4 k-points, spin-polarised): 57 s on 16 vCPUs (AMD EPYC).", "HSE06 single point (56 atoms, 6 k-points, spin-polarised, cell with vacuum): 82 min on 16 vCPUs (AMD EPYC).", "HSE06 single point (84 atoms, 2 k-points, spin-polarised, cell with vacuum): 39 min on 32 vCPUs (AMD EPYC).", "Together these used 59 vCPU-hours.", "These runs were for 3 cuts of its faces together."]}}